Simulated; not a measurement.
{"formula": "RhIrAl2", "space_group": "Fm-3m", "property": "relaxed structure and formation energy", "method": {"name": "r²SCAN", "program": "our DFT code", "known_error": "On alloys and other crystals with few anions or none in our tests, it missed measured formation enthalpies by 0.05 eV per atom and volumes by 1.5% on average. Its competing phases and elements may have used one too. Put on one zero, their energies agreed within 0.13 meV per atom in nine of ten, but about one magnetic run in fifty ended in another state."}, "notes": ["A learned potential took the relaxation's first steps, and DFT finished it. No distortion of lower symmetry was looked for, except any that an order of spins or orbitals brings, so the crystal may be unstable against one.", "The values with spin–orbit coupling rest on a further run, with no atom moved. All the others leave it out. In our tests on six compounds, our DFT code and VASP differed by 0.01 eV per atom on average in the coupling's effect on the formation energy.", "The hull is built from a list of measured and predicted phases of these elements, in the same method. Most of those were relaxed by a learned potential and then loosely by DFT, which in a few left the potential's cell as it was.", "In our tests the cohesive energies of 22 transition metals missed by 0.4 eV per atom on average, and a compound carries its elements' errors in proportion.", "The states at the Fermi level are averaged over about 0.1 eV.", "The formation energy is relative to fcc Rh, fcc Ir and fcc Al.", "Our list of phases has no other structure of this formula, so none was compared.", "The relaxed crystal is itself among the listed phases, one from the Materials Project."], "values": {"formation_energy_eV_per_atom": -1.107, "energy_above_hull_meV_per_atom": 0, "cohesive_energy_eV_per_atom": 6.04, "band_gap_eV": 0.0, "states_at_fermi_level_per_eV_per_atom": 0.29, "unenhanced_sommerfeld_coefficient_mJ_per_K2_per_mol_of_atoms": 0.69, "density_g_per_cm3": 10.88, "volume_Å3_per_atom": 13.32, "magnetic_order": "none", "formation_energy_with_spin_orbit_eV_per_atom": -1.091, "band_gap_with_spin_orbit_eV": 0.0, "states_at_fermi_level_with_spin_orbit_per_eV_per_atom": 0.3, "dimensions_of_bonding": 3, "is_polar": false, "nearest_neighbours_Å": {"Ir–Al": 2.59, "Rh–Al": 2.59}, "neighbours": {"Rh": "8 Al at 2.59 Å and 6 Ir at 2.99 Å", "Ir": "8 Al at 2.59 Å and 6 Rh at 2.99 Å", "Al": "4 Rh at 2.59 Å, 4 Ir at 2.59 Å and 6 Al at 2.99 Å"}, "lowest_mixture_of_other_formulas": [{"formula": "Rh2IrAl3", "space_group": "P4/mmm", "share_of_atoms": 0.5, "formation_energy_eV_per_atom": -1.126, "structure_is_from": "Alexandria"}, {"formula": "RhIr2Al3", "space_group": "P4/mmm", "share_of_atoms": 0.5, "formation_energy_eV_per_atom": -1.083, "structure_is_from": "Alexandria"}], "energy_above_that_mixture_meV_per_atom": -2}, "structure": {"cell": {"a": 5.973}, "sites": [["Rh", "4a", 0, 0, 0], ["Ir", "4b", 0.5, 0.5, 0.5], ["Al", "8c", 0.25, 0.25, 0.25]], "relaxed_in": "r²SCAN", "before_relaxation": {"source": "a calculated one from the Materials Project", "space_group": "Fm-3m", "cell": {"a": 5.975}, "sites": [["Rh", "4a", 0, 0, 0], ["Ir", "4b", 0.5, 0.5, 0.5], ["Al", "8c", 0.25, 0.25, 0.25]]}}, "notes_on_the_results": {"notes": ["No lower state came from starting with parallel spins."]}, "run_times": {"relaxation_and_ground_state": ["The learned potential PET-MAD, first guess at the structure, which DFT may not use (4 atoms): 11 s on 4 vCPUs (Intel Xeon).", "Our DFT code, r²SCAN single point, 4 runs (4 atoms): from 5 s (9×9×9 k-mesh, light settings) to 7 s (6×6×6 k-mesh, spin-polarised) on 4 vCPUs (AMD EPYC), summing to 24 s.", "Our DFT code, r²SCAN relaxation, 2 runs (4 atoms): 7 s (9×9×9 k-mesh, 4 steps) and 13 s (16×16×16 k-mesh, 5 steps) on 4 vCPUs (AMD EPYC).", "Our DFT code, r²SCAN single point with band energies (4 atoms, 9×9×9 k-mesh, bands at 145 k-points): 7 s on 4 vCPUs (AMD EPYC).", "Our DFT code, r²SCAN single point with density of states (4 atoms, 14×14×14 k-mesh): 7 s on 4 vCPUs (AMD EPYC).", "Our DFT code, r²SCAN+SOC single point with density of states (4 atoms, 14×14×14 k-mesh): 6 s on 16 vCPUs (AMD EPYC).", "Together these used 6.2 vCPU-minutes."]}}